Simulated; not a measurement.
{"formula": "Ag2HgSiS4", "space_group": "Pmn2_1", "property": "point defect", "of": {"defect": "F on S's site", "site": ["S", "2a", 0, 0.3913, 0.8726]}, "method": {"name": "r²SCAN supercell at one k-point, searched from several starting structures in PBEsol, corrected for its size, and set against HSE06's band edges", "program": "VASP 6.6.1, with our DFT code for the band edges and the permittivity, and pydefect 0.10.1 for the correction"}, "notes": ["Only the nearest neighbours are listed, so longer bonds may be left out.", "The remaining notes are on the crystal's structure and ground state.", "r²SCAN puts Cu's and Ag's filled d levels too high, so such a compound's gap is typically 0.6 to 1.1 eV too narrow, and can close."], "structure": {"cell": {"a": 7.665, "b": 7.04, "c": 6.636}, "sites": [["Ag", "4b", 0.2412, 0.1707, 0], ["Hg", "2a", 0, 0.3673, 0.4858], ["Si", "2a", 0, 0.6756, 0.9825], ["S", "2a", 0, 0.3913, 0.8726], ["S", "2a", 0, 0.6852, 0.3037], ["S", "4b", 0.2252, 0.827, 0.8778]], "relaxed_in": "r²SCAN", "starting_structure": "a guess, made by putting other elements into another crystal's structure, and relaxing or resizing it with learned potentials"}, "values": {"host_band_gap_eV": 1.65, "stable_charges": [1, -1], "transition_levels": [{"charges": "+1/-1", "above_valence_band_eV": 1.03, "below_conduction_band_eV": 0.62}], "formation_energy_with_fermi_level_at_valence_band_top_eV": {"+1": -0.14, "0": 1.19, "-1": 1.93}, "formation_energy_with_fermi_level_in_mid_gap_eV": 0.69, "growth_for_these_energies": {"favours_the_defect": "most", "chemical_potentials_from_elements_at_0_K_eV": {"F": -3.85, "S": -0.48}, "in_equilibrium_with": ["elemental Ag", "elemental Hg", "solid SiF₄ from the Materials Project"]}}, "ground_state": {"method": "r²SCAN", "program": "our DFT code", "energy_above_hull_meV_per_atom": 0, "magnetic_order": "none"}, "notes_on_the_results": {"notes": ["Charges from +1 to −1 were calculated, in a supercell of 48 atoms whose images lie 9.7 Å apart. There, at one mean-value k-point, away from Γ, VASP relaxed 14 defect structures with PBEsol, and then, with r²SCAN, the best at each charge that the defect held. A relaxation stops, often at its first step in the second functional, once it is predicted to gain under 4 meV more in the first or 8 meV in the second, and that gain is counted. One that runs out of steps may have up to 50 meV left. The size correction (after Kumagai and Oba) uses a static permittivity of 9.7 to 16.7 by axis. Of three sites it is on the one that is lowest at a charge of +1, by 0.08 and 0.10 eV in PBEsol. Its other charges were started only there, and on another site its levels may differ.", "Aligned by the mean electrostatic potential, HSE06's valence-band top lies 0.50 eV below r²SCAN's, and its conduction-band bottom 0.22 eV above r²SCAN's, whose gap is 0.94 eV with the supercell's settings. These values leave out spin–orbit coupling, which hardly changes the ground state's gap. Unless it is said below, a deep level stays put while those edges move, so its depth changes by that edge's shift.", "The level (+1/−1) takes more than one electron at once (negative U), and there the charge 0 lies 0.30 eV higher.", "At a charge of +1, it has 1 Si at 1.61 Å, where S had 1 Si at 2.13 Å, 2 Ag at 2.56 Å and 1 Hg at 2.57 Å (of which 2 Ag are now 3.57 Å away and 1 Hg is now 3.72 Å away), and lies 0.7 Å off the site. At a charge of −1, it has 1 Si at 1.61 Å, where S had 1 Si at 2.13 Å, 2 Ag at 2.56 Å and 1 Hg at 2.57 Å (of which 2 Ag are now 2.91 to 2.96 Å away and 1 Hg is now 2.90 Å away), and lies 0.9 Å off the site, and one Hg atom has moved 1.6 Å off its site.", "The following capture's numbers are only for information, and aren't settled, since its level may in truth be shallow. At a charge of 0 the defect can capture an electron from the conduction-band bottom, which frees 0.92 eV. The atoms then move, by 4.8 amu^½ Å in mass-weighted distance, and give 0.33 eV to phonons, so the emission peaks at 0.59 eV. Of that relaxation, 0.10 eV is the correction for the cell's size, mostly for the ions' polarisation beyond it. The motion and its forces are only those within the cell. By the forces that set off that motion, the phonons' mean energy is 26 meV, and so the Huang–Rhys factor is 13. That makes the band 0.21 eV wide at half its height in the cold, and 0.32 eV at 300 K. The two states' parabolas cross 0.27 eV up, which is the classical barrier to capture without light. Any error in HSE06's gap passes into these energies. This capture is at the level (0/−1), 0.73 eV above the valence-band top and 0.92 eV below the conduction-band bottom. That isn't among the levels above, since the state at a charge of 0 misses being stable by 0.30 eV where it comes nearest. In that state, with one unpaired electron and 37% of the atoms' spin on one Hg and one S, it has 1 Si at 1.62 Å, where S had 1 Si at 2.13 Å, 2 Ag at 2.56 Å and 1 Hg at 2.57 Å (of which 2 Ag are now 2.87 to 2.90 Å away and 1 Hg is now 2.92 Å away), and lies 0.9 Å off the site, and one Hg atom has moved 1.4 Å off its site.", "F₂ is taken as no richer than at 1000 K and 1 bar, and all else is at 0 K. With the Fermi level less than 0.14 eV above the valence-band top its energy is below zero, so it would form until it had pushed the Fermi level back."], "on_the_method": {"known_error": "Twenty donors' levels were 0.15 eV from measured ones on average, but the seven deeper than 0.1 eV were 0.4 off and the worst 1.4; formation energies were 0.5 eV off for Schottky and Frenkel pairs, nearly all in halides, and a like calculation of neutral oxygen vacancies was 0.8 eV off."}}, "run_times": {"this_property": ["Our DFT code, r²SCAN single point (16 atoms, 36 k-points): 14 s on 4 vCPUs (AMD EPYC).", "Our DFT code, HSE06 single point (16 atoms, 54 k-points): 2.8 min on 16 vCPUs (AMD EPYC).", "Our DFT code, r²SCAN single point with band energies (16 atoms, 54 k-points, bands at 4 k-points): 20 s on 4 vCPUs (AMD EPYC).", "Our DFT code, r²SCAN DFPT Γ-point phonons, permittivity and Born charges with their ground state (16 atoms, 72 k-points, 294-point k-mesh for the density and further k-points of its own for the field's response): 4.0 min on 16 vCPUs (AMD EPYC).", "Our DFT code, r²SCAN DFPT Γ-point phonons with their ground state (16 atoms, 250 k-points): 3.8 min on 16 vCPUs (AMD EPYC).", "pydefect, finite-size charge corrections, 18 runs: 2 to 4 s each on 4 vCPUs (AMD EPYC), summing to 43 s.", "Its runs, timed or not, include those on the perfect crystal, and any on an element, but not those behind its hull of competing phases."]}}